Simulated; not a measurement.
{"formula": "Au2MnIn", "space_group": "Fm-3m", "property": "magnetic ground state among collinear orders", "method": {"name": "r²SCAN", "program": "dft", "known_error": "On metals of V to Ni other than oxides and halides in our tests, it told rightly whether a magnet has a net moment or is an antiferromagnet in 82 of 96, made strong magnets' net moments 14% too large on average, and gave moments to 13 of 22 that have no magnetic order. Its competing phases and elements may have used any of our builds. Put on one zero, their energies agreed within 0.13 meV per atom in nine of ten, but about one magnetic run in fifty ended in another state."}, "notes": ["The moments are spins alone, and a site's is that within a sphere whose radius is about 0.4 of its atom's shortest bond.", "The values with spin–orbit coupling rest on a further run, with no atom moved and the spins started along c. All the others leave it out.", "Moments that are too large can reverse the polarisation's sign, as they do in iron.", "In our tests r²SCAN made most magnetic metals' net moments too large, a few by over half. A weak moment can be several times too large, and even a large one may not be real."], "caution": "Some of these results are doubtful; see the notes after them.", "values": {"magnetic_order": "ferromagnetic", "kind_of_order_is_decided_in_this_method": false, "net_moment_μB_per_formula_unit": 4.3, "magnetisation_T": 0.7, "site_moments_μB": {"Mn": 4.27, "In": -0.03}, "spin_polarisation_at_fermi_level_percent": -31, "with_spin_orbit": {"sizes_of_spin_moments_μB": {"Mn": 4.26}, "net_spin_moment_μB_per_formula_unit": 4.27}, "without_it_on_the_same_k_points": {"sizes_of_spin_moments_μB": {"Mn": 4.26}, "net_spin_moment_μB_per_formula_unit": 4.28}, "list_of_orders": [{"order": "parallel spins", "energy_meV_per_magnetic_atom": 0}, {"order": "spins opposed in 1/4 of the Mn–Mn pairs at 4.67 Å and half at 6.60 Å", "energy_meV_per_magnetic_atom": 15.7}, {"order": "spins opposed in 2/3 of the Mn–Mn pairs at 4.67 Å and none at 6.60 Å", "energy_meV_per_magnetic_atom": 34}, {"order": "spins opposed in half of the Mn–Mn pairs at 4.67 Å and all at 6.60 Å", "energy_meV_per_magnetic_atom": 59}]}, "structure": {"cell": {"a": 6.604}, "sites": [["Au", "8c", 0.25, 0.25, 0.25], ["Mn", "4a", 0, 0, 0], ["In", "4b", 0.5, 0.5, 0.5]], "relaxed_in": "r²SCAN", "starting_structure": "a calculated one from the Alexandria database"}, "ground_state": {"method": "r²SCAN", "program": "dft", "energy_above_hull_meV_per_atom": 67}, "notes_on_the_results": {"notes": ["By their coarse meshes of k-points, the list's energies can be several meV off.", "The polarisation is averaged over about 0.1 eV, and is negative since it favours the minority spin.", "The magnetic order is undecided, since the lowest states are too close to rank with confidence. One of them has opposed spins and no net moment, and the values are for another.", "This is the lowest state found from five collinear starts. The list's distances and energies, per Mn, are from rougher runs with fewer k-points, on the structure relaxed from parallel spins. With the two compared states relaxed and with the full k-points, the best other state lies 2.2 meV per Mn higher. The best other state turns over less often than the simplest orders do, as with two layers up and two down, or unevenly, as with one spin in four. Against parallel spins, the lowest of the simplest lies at +34 meV per Mn in the rougher runs. The list leaves out further states, from +83 up."]}}